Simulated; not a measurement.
{"formula": "Zr2CoGa3", "space_group": "P6_3/mmc", "property": "relaxed structure and formation energy", "method": {"name": "r²SCAN", "program": "dft", "known_error": "On magnetic metals in our tests, it missed measured formation enthalpies by 0.08 eV per atom and volumes by 2% on average. Its competing phases and elements may have used any of our builds. Put on one zero, their energies agreed within 0.13 meV per atom in nine of ten, but about one magnetic run in fifty ended in another state."}, "notes": ["A learned potential took the relaxation's first steps, and DFT finished it. No distortion of lower symmetry was looked for, except any that an order of spins or orbitals brings, so the crystal may be unstable against one.", "The hull is built from a list of measured and predicted phases of these elements, in the same method. Most of those were relaxed by a learned potential and then loosely by DFT, which in a few left the potential's cell as it was.", "In our tests the cohesive energies of 22 transition metals missed by 0.4 eV per atom on average, and a compound carries its elements' errors in proportion.", "The states at the Fermi level are averaged over about 0.1 eV.", "The formation energy is relative to ω-Zr (lower in r²SCAN than its usual form), ferromagnetic fcc Co (lower in r²SCAN than its usual form) and α-Ga.", "r²SCAN puts the magnetic metals Cr, Fe and Co too low in energy beside many of their compounds, so one that has been made can seem unstable, most of all where that element is among its competing phases. In our tests, the formation energies of CoSb, Co₂P, Zr₂Co, HfCo₂, FeGe, FeSi and Cr₃Si lay about 0.1 to 0.2 eV per atom above measured ones, but those of Pt's alloys with Cr or Fe (CrPt₃, FePt, FePt₃ and Fe₃Pt) lay about as far below.", "r²SCAN can give a metal moments that are too large, or that the real one lacks, and can choose the wrong order."], "structure": {"cell": {"a": 5.217, "c": 8.23}, "sites": [["Zr", "4f", "1/3", "2/3", 0.062], ["Co", "2a", 0, 0, 0], ["Ga", "6h", 0.8322, 0.6644, 0.25]], "relaxed_in": "r²SCAN", "before_relaxation": {"source": "a calculated one from the Alexandria database", "space_group": "P6_3/mmc", "cell": {"a": 5.251, "c": 8.235}, "sites": [["Zr", "4f", "1/3", "2/3", 0.0603], ["Co", "2a", 0, 0, 0], ["Ga", "6h", 0.833, 0.666, 0.25]]}}, "values": {"formation_energy_eV_per_atom": -0.563, "energy_above_hull_meV_per_atom": 35, "cohesive_energy_eV_per_atom": 4.67, "band_gap_eV": 0.0, "states_at_fermi_level_per_eV_per_atom": 0.4, "unenhanced_sommerfeld_coefficient_mJ_per_K2_per_mol_of_atoms": 0.94, "density_g_per_cm3": 7.71, "volume_Å3_per_atom": 16.16, "magnetic_order": "ferromagnetic", "kind_of_order_is_decided_in_this_method": true, "net_moment_μB_per_formula_unit": 2.54, "dimensions_of_bonding": 3, "is_polar": false, "nearest_neighbours_Å": {"Co–Ga": 2.56, "Zr–Ga": 2.97}, "neighbours": {"Zr": "9 Ga (3 at 2.97 and 6 at 3.03 Å), 3 Co at 3.05 Å and 4 Zr (1 at 3.09 and 3 at 3.18 Å)", "Co": "6 Ga at 2.56 Å and 6 Zr at 3.05 Å [icosahedron]", "Ga": "2 Co at 2.56 Å, 4 Ga (2 at 2.59 and 2 at 2.63 Å) and 6 Zr (2 at 2.97 and 4 at 3.03 Å) [icosahedron]"}, "lowest_mixture_of_other_formulas": [{"formula": "Zr3Co2Ga4", "space_group": "P-6", "share_of_atoms": 0.5, "formation_energy_eV_per_atom": -0.579, "structure_is_by_analogy": true}, {"formula": "Zr3CoGa5", "space_group": "P-62m", "share_of_atoms": 0.5, "formation_energy_eV_per_atom": -0.618, "structure_is_by_analogy": true}], "energy_above_that_mixture_meV_per_atom": 35}, "notes_on_the_results": {"notes": ["Another structure of this formula, one from the Materials Project in space group Cm, lies 15 meV per atom above the crystal."]}, "run_times": {"relaxation_and_ground_state": ["The learned potential PET-OMat, first guess at the structure, which DFT may not use (12 atoms): 12 s on 4 vCPUs (AMD EPYC).", "r²SCAN single point, 8 runs (12 atoms): from 11 s (245 k-points, light settings) to 25 s (288 k-points, spin-polarised, light settings) on 4 vCPUs (Intel Xeon), summing to 2.7 min.", "r²SCAN single point, 7 runs (spin-polarised): from 12 s (24 atoms, 120 k-points, light settings) to 44 s (24 atoms, 144 k-points, light settings) on 16 vCPUs, summing to 2.7 min.", "r²SCAN relaxation, 3 runs (spin-polarised): from 10 s (12 atoms, 245 k-points, 5 steps) to 48 s (24 atoms, 147 k-points, 4 steps) on 16 vCPUs, summing to 76 s.", "r²SCAN single point with band energies (12 atoms, 600 k-points, bands at 125 k-points, spin-polarised): 31 s on 16 vCPUs (Intel Xeon).", "Together these used 83 vCPU-minutes."]}}